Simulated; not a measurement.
{"formula": "MgMnV(PO4)2F2", "space_group": "P-1", "property": "relaxed structure and formation energy", "method": {"name": "r²SCAN", "program": "dft", "known_error": "On oxides and halides in our tests, it missed measured formation enthalpies by 0.07 eV per atom and volumes by 1% on average. Its competing phases and elements may have used any of our builds. Put on one zero, their energies agreed within 0.13 meV per atom in nine of ten, but about one magnetic run in fifty ended in another state."}, "notes": ["A learned potential took the relaxation's first steps, and DFT finished it. No distortion of lower symmetry was looked for, except any that an order of spins or orbitals brings, so the crystal may be unstable against one.", "The hull is built from a list of measured and predicted phases of these elements, in the same method. Most of those were relaxed by a learned potential and then loosely by DFT, which in a few left the potential's cell as it was.", "In our tests the cohesive energies of 22 transition metals missed by 0.4 eV per atom on average, and a compound carries its elements' errors in proportion.", "The states at the Fermi level are averaged over about 0.1 eV.", "A label such as O1 counts that element's sites, in the structure's order.", "The relaxed crystal is itself among the listed phases, one from the Materials Project.", "Without a U, r²SCAN can turn an insulating oxide or halide with moments into a metal.", "r²SCAN can give a metal moments that are too large, or that the real one lacks, and can choose the wrong order."], "caution": "Some of these results are doubtful; see the notes after them.", "values": {"formation_energy_eV_per_atom": -2.665, "energy_above_hull_meV_per_atom": 44, "cohesive_energy_eV_per_atom": 5.39, "band_gap_eV": 0.0, "states_at_fermi_level_per_eV_per_atom": 0.19, "unenhanced_sommerfeld_coefficient_mJ_per_K2_per_mol_of_atoms": 0.45, "density_g_per_cm3": 3.39, "volume_Å3_per_atom": 11.7, "magnetic_order": "antiferromagnetic", "kind_of_order_is_decided_in_this_method": false, "net_moment_μB_per_formula_unit": 0.0, "dimensions_of_bonding": 3, "is_polar": false, "nearest_neighbours_Å": {"P–O": 1.51, "V–O": 1.93, "Mn–O": 1.96, "Mg–F": 1.99}, "neighbours": {"Mg": "2 F at 1.99 Å and 4 O (2 at 2.03 and 2 at 2.05 Å) [MgF₂O₄ octahedron, angles 80 to 100°]", "Mn": "4 O (2 at 1.96 and 2 at 1.97 Å) and 2 F at 2.18 Å [MnO₄F₂ octahedron, angles 77 to 103°]", "V": "4 O (2 at 1.93 and 2 at 1.97 Å) and 2 F at 1.99 Å [VO₄F₂ octahedron, angles 87 to 93°]", "P": "4 O at 1.51 to 1.56 Å", "O1 and O2": "1 P at 1.55 to 1.56 Å, 1 Mn at 1.96 to 1.97 Å and 1 Mg at 2.03 to 2.05 Å", "O3 and O4": "1 P at 1.51 to 1.53 Å and 1 V at 1.93 to 1.97 Å (P–O–V 147 to 149°)", "F": "1 Mg at 1.99 Å, 1 V at 1.99 Å and 1 Mn at 2.18 Å"}, "shortest_distances_of_other_pairs_Å": {"Mg–Mn": 2.7, "Mg–V": 3.68, "Mn–V": 3.77}, "lowest_mixture_of_other_formulas": [{"formula": "Mn(VO)2(PO4)2", "space_group": "P2_1/c", "share_of_atoms": 0.333, "formation_energy_eV_per_atom": -2.489, "structure_is_by_analogy": true}, {"formula": "Mn7(P2O7)4", "space_group": "C222_1", "share_of_atoms": 0.239, "formation_energy_eV_per_atom": -2.329, "structure_is_from": "the Materials Project"}, {"formula": "MgF2", "space_group": "P4_2/mnm", "share_of_atoms": 0.2, "formation_energy_eV_per_atom": -3.835, "structure_is_from": "the Materials Project"}, {"formula": "V2P5O16", "space_group": "P2/c", "share_of_atoms": 0.128, "formation_energy_eV_per_atom": -2.416, "structure_is_from": "the Materials Project"}, {"formula": "MnV2(PO4)3", "space_group": "R-3c", "share_of_atoms": 0.1, "formation_energy_eV_per_atom": -2.468, "structure_is_from": "the Materials Project"}], "energy_above_that_mixture_meV_per_atom": 44}, "structure": {"cell": {"a": 5.114, "b": 5.394, "c": 7.205, "alpha": 70.27, "beta": 71.11, "gamma": 90.31}, "sites": [["Mg", "1a", 0, 0, 0], ["Mn", "1c", 0, 0.5, 0], ["V", "1f", 0.5, 0, 0.5], ["P", "2i", 0.3901, 0.6138, 0.2505], ["O", "2i", 0.1875, 0.6837, 0.126], ["O", "2i", 0.306, 0.3023, 0.9109], ["O", "2i", 0.3411, 0.3176, 0.3714], ["O", "2i", 0.3439, 0.7868, 0.385], ["F", "2i", 0.1546, 0.8904, 0.7527]], "relaxed_in": "r²SCAN", "before_relaxation": {"source": "a calculated one from the Materials Project", "space_group": "P-1", "cell": {"a": 5.275, "b": 5.449, "c": 7.364, "alpha": 69.04, "beta": 71.28, "gamma": 89.95}, "sites": [["Mg", "1a", 0, 0, 0], ["Mn", "1c", 0, 0.5, 0], ["V", "1f", 0.5, 0, 0.5], ["P", "2i", 0.3938, 0.6281, 0.2493], ["O", "2i", 0.1845, 0.6949, 0.1396], ["O", "2i", 0.3143, 0.2856, 0.907], ["O", "2i", 0.3456, 0.3277, 0.3762], ["O", "2i", 0.353, 0.8, 0.3871], ["F", "2i", 0.1673, 0.8923, 0.7489]]}}, "notes_on_the_results": {"notes": ["Through its 4 O and 2 F, Mg shares faces with 2 Mn, and corners with 2 V and 4 P. Through its 4 O and 2 F, Mn shares faces with 2 Mg, and corners with 2 V and 4 P. Through its 4 O and 2 F, V shares corners with 2 Mg, 2 Mn and 4 P. Through its 4 O, P shares corners with 2 Mg, 2 Mn and 2 V.", "The formation energy is relative to hcp Mg, antiferromagnetic δ-Mn (lower in r²SCAN than its usual form), bcc V, black P (measured enthalpies usually start from red P or else from white P, which lies higher), O₂ molecules and F₂ molecules.", "Learned potentials relaxed some other structures of this formula and put them higher, and DFT didn't calculate them, so one may still be lower. The nearest is in space group P1, and is estimated to lie about 20 meV per atom higher.", "The magnetic order is undecided, since the lowest states are too close to rank with confidence.", "Its Fermi level lies about 0.4 eV above a gap of about 1.0 eV, with 4 electrons between them for every 30 atoms, and about 0.4 eV below a gap of about 0.5 eV, with 2 holes between them for every 30 atoms."]}, "run_times": {"relaxation_and_ground_state": ["The learned potential PET-OMat, first guess at the structure, which DFT may not use (15 atoms): 10 s on 4 vCPUs (AMD EPYC).", "r²SCAN single point (15 atoms, 54 k-points, spin-polarised): 27 s on 4 vCPUs (Intel Xeon).", "r²SCAN single point, 27 runs (spin-polarised): from 11 s (15 atoms, 180 k-points, light settings) to 65 s (30 atoms, 280 k-points) on 16 vCPUs, summing to 13 min.", "r²SCAN relaxation, 3 runs (spin-polarised): from 28 s (15 atoms, 240 k-points, 2 steps) to 54 s (30 atoms, 120 k-points, 7 steps) on 16 vCPUs (AMD EPYC), summing to 2.1 min.", "r²SCAN single point with band energies (30 atoms, 280 k-points, bands at 346 k-points, spin-polarised): 2.2 min on 16 vCPUs (AMD EPYC).", "Together these used 4.7 vCPU-hours."]}}